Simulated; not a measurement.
{"formula": "AgBi2InS5", "space_group": "Cmc2_1", "property": "point defect", "of": {"defect": "Mg on In's site"}, "method": {"name": "r²SCAN supercell at one k-point, searched from several starting structures in PBEsol, corrected for its size, and set against HSE06's band edges", "program": "VASP 6.6.1, with our DFT code for the band edges and the permittivity, and pydefect 0.10.1 for the correction", "known_error": "Twenty-four acceptors' levels were 0.26 eV from measured ones on average, and mostly too deep; formation energies were 0.5 eV off for Schottky and Frenkel pairs, nearly all in halides, and a like calculation of neutral oxygen vacancies was 0.8 eV off."}, "notes": ["Charges from +1 to −1 were calculated, in a supercell of 54 atoms whose images lie 10.6 Å apart. There, at one mean-value k-point, away from Γ, VASP relaxed ten defect structures with PBEsol, and then, with r²SCAN, the best at each charge that the defect held. A relaxation stops, often at its first step in the second functional, once it is predicted to gain under 4 meV more in the first or 8 meV in the second, and that gain is counted. One that runs out of steps may have up to 50 meV left. The size correction (after Kumagai and Oba) uses a static permittivity of 16 to 84 by axis.", "The remaining notes are on the crystal's structure and ground state.", "r²SCAN puts Cu's and Ag's filled d levels too high, so such a compound's gap is typically 0.6 to 1.1 eV too narrow, and can close.", "With spin–orbit coupling a gap in r²SCAN is usually too narrow, so it needn't be nearer the real one than the gap without."], "caution": "Some of these results are doubtful; see the notes after them.", "structure": {"cell": {"a": 3.923, "b": 17.691, "c": 12.714}, "sites": [["Ag", "4a", 0, 0.0124, 0], ["Bi", "4a", 0, 0.347, 0.2778], ["Bi", "4a", 0, 0.4047, 0.7338], ["In", "4a", 0, 0.2937, 0.9828], ["S", "4a", 0, 0.0033, 0.6972], ["S", "4a", 0, 0.1453, 0.924], ["S", "4a", 0, 0.2064, 0.329], ["S", "4a", 0, 0.2192, 0.6136], ["S", "4a", 0, 0.4347, 0.9328]], "relaxed_in": "r²SCAN", "starting_structure": "a calculated one from the Alexandria database"}, "values": {"host_band_gap_eV": 1.86, "stable_charges": [1, -1], "further_charges_may_be_stable": true, "transition_levels": [{"charges": "+1/-1", "above_valence_band_eV": 0.08, "below_conduction_band_eV": 1.78}], "formation_energy_with_fermi_level_at_valence_band_top_eV": {"+1": 0.64, "-1": 0.8}, "formation_energy_with_fermi_level_in_mid_gap_eV": -0.13, "growth_for_these_energies": {"favours_the_defect": "most", "chemical_potentials_from_elements_at_0_K_eV": {"Mg": -3.39, "In": -2.06}, "in_equilibrium_with": ["the phases into which the crystal would decompose, in its place", "elemental S", "solid Bi₂S₃ from the Materials Project", "solid AgInS₂ from the Materials Project", "solid AgBi₃S₅ from the Materials Project", "solid Bi₂MgS₄ from OQMD"]}}, "ground_state": {"method": "r²SCAN", "program": "our DFT code", "energy_above_hull_meV_per_atom": 46, "magnetic_order": "none"}, "notes_on_the_results": {"notes": ["Aligned by the mean electrostatic potential, HSE06's valence-band top lies 0.47 eV below r²SCAN's, and its conduction-band bottom 0.09 eV above r²SCAN's, whose gap is 1.30 eV with the supercell's settings. These values leave out spin–orbit coupling, which narrows the ground state's gap by 0.33 eV. Unless it is said below, a deep level stays put while those edges move, so its depth changes by that edge's shift.", "The level (+1/−1) takes more than one electron at once, but there the charge 0 lies 0.07 eV higher by a hydrogen-like estimate, so near that a negative U isn't shown.", "At a charge of −1, it has 6 S at 2.54 to 2.73 Å, where In had 6 S at 2.57 to 2.77 Å. At a charge of +1, it has 5 S at 2.44 to 2.75 Å, where In had 6 S at 2.57 to 2.77 Å (of which 1 S is now 3.26 Å away), and lies 0.4 Å off the site, and one S atom has moved 1.4 Å off its site, and two S have formed a bond of 2.07 Å.", "These energies put the crystal 46 meV per atom above its competing phases of other formulas, so it is taken as level with them, which narrows the chemical potentials' range or fixes them.", "With the Fermi level less than 1.06 eV below the conduction-band bottom its energy is below zero, so it would form until it had pushed the Fermi level back.", "The level (+1/−1) lies inside r²SCAN's own valence band, and would leave the gap if it moved with that edge to HSE06's. The level (+1/−1) lies so near the valence-band top that the charge +1 may not be stable. This Mg has no valence electron left to give once the defect's charge is −1, so at +1 the further holes are on the host's atoms. Only the nearest neighbours are listed, so longer bonds may be left out."]}, "run_times": {"this_property": ["Our DFT code, r²SCAN single point (18 atoms, 24 k-points): 15 s on 4 vCPUs (AMD EPYC).", "Our DFT code, HSE06 single point with band energies (18 atoms, 60 k-points, bands at 3 k-points): 4.1 min on 32 vCPUs (Intel Xeon).", "Our DFT code, r²SCAN single point with band energies (18 atoms, 81 k-points, bands at 4 k-points): 27 s on 4 vCPUs (AMD EPYC).", "Our DFT code, r²SCAN DFPT Γ-point phonons, permittivity and Born charges with their ground state (18 atoms, 81 k-points, further k-points of its own for the field's response): 2.9 min on 16 vCPUs (AMD EPYC).", "Our DFT code, r²SCAN DFPT Γ-point phonons with their ground state (18 atoms, 240 k-points): 4.5 min on 16 vCPUs (AMD EPYC).", "pydefect, finite-size charge corrections, 11 runs: 2 to 3 s each on 4 vCPUs (AMD EPYC), summing to 31 s.", "Its runs, timed or not, include those on the perfect crystal, and any on an element, but not those behind its hull of competing phases."]}}